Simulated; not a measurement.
{"title": "On GaF₃(01-12) at its sixfold site, one Ga atom takes 1 Cl in exchange for the surface's halide", "sort": "ligand exchange", "process": "A model of a step in thermal atomic layer etching. Materials and reagents are varied systematically, so this pair needn't be a known or workable etch.", "surface": "GaF₃(01-12) at its sixfold site. The reacting atom is one of the top Ga atoms, chosen for its bonds to F. It starts with 6 F as neighbours, of which 1 F is terminal.", "notation": "Each energy is that of its equation's right side less the left, so it's negative where energy is released. What isn't in square brackets is a gas.", "series": [{"series": "On fluorides and fluorinated surfaces, a metal atom takes 1 Cl in exchange for the surface's halide", "what_changes": "the surface", "here": "GaF₃(01-12) at its sixfold site"}, {"series": "On surfaces of GaF₃, a metal atom takes 1 Cl in exchange for the surface's halide", "what_changes": "the face or the site", "here": "GaF₃(01-12) at its sixfold site"}, {"series": "On GaF₃(01-12) at its sixfold site, one Ga atom takes 1 of an anionic ligand in exchange for the surface's halide", "what_changes": "the ligand", "here": "Cl"}, {"series": "On GaF₃(01-12) at its sixfold site, one Ga atom takes one Cl after another", "what_changes": "their number", "here": 1}], "method": {"slab": "The slab was cut from the crystal, at r²SCAN+rVV10's lattice, as a stoichiometric and nonpolar one whose ending the learned potential PET-MAD chose. Both its sides were relaxed in r²SCAN+rVV10 before its lowest atoms were held. For this record DFT relaxed all but the 56 held atoms of the slab's 192 (Ga₄₈F₁₄₄), in a periodic cell of 14.21 by 14.21 Å at 86° (2.01 nm²) that is 30 Å high.", "dft": "Plane-wave PAW DFT in our DFT code, with a cutoff of 570 eV (around which the plane waves fade out), the Γ point alone, Gaussian smearing of 0.02 eV and a dipole correction. Each gas is one molecule in a box, at the same cutoff. Structures were converged on r²SCAN+rVV10's own forces, to 0.03 eV/Å unless a doubt says otherwise, by our optimiser, in which a learned potential only chooses the next point. Each energy is then a single point with a search for lower electronic states, magnetic ones included. The values in HSE06-D3(BJ), rev-vdW-DF2, RPBE and ωB97M-V are such single points on r²SCAN+rVV10's structures, and not those methods' own minima or saddles. RPBE has no dispersion term, so can put a state that dispersion binds, as it does a large adsorbed molecule, far too high.", "search": "Each changed surface was searched with the potential PET-MAD-S 1.6, learned from r²SCAN without spin, with D3(BJ) added, in 144 to 816 relaxations from random starts, short hot dynamics, ligands placed anew and hops of anions. Only forms in which every ligand is whole and bonded to the reacting atom, and no other metal atom has moved by over 1.6 Å, were counted. Those counts include a deeper search, from new starts and with more moves of anions, for the surface without its Ga atom and 3 F. The vacancy was also searched without the limit on moves. Molecules' shapes and spins were searched with the learned potential OrbMol-v2. DFT relaxed the lowest one or few of each, and its own lowest is given. A lower form may exist.", "crystal": "The bulk crystal is GaF₃ in the space group R-3c, relaxed in r²SCAN+rVV10, with a 5×5×5 mesh of k-points."}, "known_errors": ["This sort missed our check against the temperatures at which chlorosilanes and TiCl₄ begin to etch fluoride powders, which tests only an order. Over 17 cases, the energy of an atom's whole removal from one flat face in r²SCAN+rVV10 put 28 of 38 like pairs (74%) in the measured order, where the mark was 75% and chance gives 50%. Those cases rest on seven slabs, and no other ligand or sort of surface was tested.", "A search with twice the effort and another seed led DFT to a form of one of the changed surfaces over 0.1 eV lower in 11 of 46 repeated cases (by up to 1.33 eV). Those repeats were made without any deeper search. On halides, slabs with 1.5 to 2.1 times the atoms changed 12 cases' energies by 0.076 eV on average (2.1% of their mean size), and by at most 0.22. VASP, on the same structures and where it found the same total moments, changed 26 cases' energies by 0.035 eV on average (1.3% of their mean size), and by at most 0.18. A finer k-mesh changed 24 cases' energies by 0.007 eV on average (0.2% of their mean size), and by at most 0.08.", "With two or more ligands on the atom, one search alone can miss a far lower form. ", "Molecules and crystals passed our check of the changes between like cases, against measured or tabulated enthalpies, which include the vibrations that these energies lack. r²SCAN+rVV10's mean errors, with their shares of the enthalpies' mean size, were 0.17 eV (5%) for 19 sublimations of halides, 0.10 eV (9%) for 13 gaseous dimers and adducts, 0.31 eV (33%) for 9 gas reactions that each exchange two to four F for Cl (half of it from InF₃ alone) and 0.33 eV (35%) for 4 reactions that form gaseous acetylacetonates. In the first two groups its values mostly lie above the enthalpies. On r²SCAN+rVV10's structures the four shares were 4, 8, 50 and 52% in HSE06-D3(BJ); 11, 10, 39 and 46% in rev-vdW-DF2; 43, 42, 41 and 53% in RPBE; 4, 5, 35 and 24% in ωB97M-V.", "Energies are electronic ones, extrapolated to no smearing, with no zero-point, thermal or entropy terms and no spin–orbit coupling. They hold for this slab and coverage, and the slab's size wasn't varied for this case.", "These are differences between minima. No barrier was calculated, nor any decomposition of the ligands, and each gas is the one written molecule, though some would condense or form larger ones."], "values": [{"quantity": "energy to take up the last ligand from its acid", "definition": "[the starting surface] + HCl → [the surface with 1 Cl on its Ga atom and 1 F fewer] + HF", "eV": {"r²SCAN+rVV10": -0.21, "HSE06-D3(BJ)": -0.31, "rev-vdW-DF2": -0.24, "RPBE": -0.12, "ωB97M-V": -0.26}, "agreement": "The 4 methods with dispersion agree on the sign, and span 0.10 eV, or 48% of r²SCAN+rVV10's value. RPBE, without dispersion, has the same sign as r²SCAN+rVV10."}, {"quantity": "energy for the atom to leave with its ligands", "definition": "[the surface with 1 Cl on its Ga atom and 1 F fewer] → [the surface without its Ga atom and 3 F] + GaF₂Cl", "eV": {"r²SCAN+rVV10": 4.46, "HSE06-D3(BJ)": 3.95, "rev-vdW-DF2": 3.46, "RPBE": 1.78, "ωB97M-V": 4.22}, "agreement": "The 4 methods with dispersion agree on the sign, and span 1.00 eV, or 22% of r²SCAN+rVV10's value. RPBE, without dispersion, has the same sign as r²SCAN+rVV10."}, {"quantity": "energy for the atom to leave as its plain halide", "definition": "[the starting surface] → [the surface without its Ga atom and 3 F] + GaF₃", "eV": {"r²SCAN+rVV10": 4.67, "HSE06-D3(BJ)": 4.11, "rev-vdW-DF2": 3.62, "RPBE": 2.06, "ωB97M-V": 4.39}, "agreement": "The 4 methods with dispersion agree on the sign, and span 1.05 eV, or 22% of r²SCAN+rVV10's value. RPBE, without dispersion, has the same sign as r²SCAN+rVV10."}, {"quantity": "energy of the whole removal from this site", "definition": "[the starting surface] + HCl → [the surface without its Ga atom and 3 F] + GaF₂Cl + HF", "eV": {"r²SCAN+rVV10": 4.25, "HSE06-D3(BJ)": 3.64, "rev-vdW-DF2": 3.22, "RPBE": 1.66, "ωB97M-V": 3.96}, "agreement": "The 4 methods with dispersion agree on the sign, and span 1.03 eV, or 24% of r²SCAN+rVV10's value. RPBE, without dispersion, has the same sign as r²SCAN+rVV10."}, {"quantity": "energy of the vacancy's healing", "definition": "[the surface without its Ga atom and 3 F] → [the surface without its Ga atom and 3 F, with its other metal atoms free to change sites]", "eV": {"r²SCAN+rVV10": -0.97, "HSE06-D3(BJ)": -0.92, "rev-vdW-DF2": -0.96, "RPBE": -1.15, "ωB97M-V": -0.94}, "agreement": "The 4 methods with dispersion agree on the sign, and span 0.05 eV, or 5% of r²SCAN+rVV10's value. RPBE, without dispersion, has the same sign as r²SCAN+rVV10."}, {"quantity": "energy of the whole removal from the bulk crystal", "definition": "[one Ga atom's share of the bulk crystal] + HCl → GaF₂Cl + HF", "eV": {"r²SCAN+rVV10": 2.51, "HSE06-D3(BJ)": 2.06, "rev-vdW-DF2": 1.81, "RPBE": 0.74, "ωB97M-V": 2.32}, "agreement": "The 4 methods with dispersion agree on the sign, and span 0.70 eV, or 28% of r²SCAN+rVV10's value. RPBE, without dispersion, has the same sign as r²SCAN+rVV10."}, {"quantity": "dimerisation energy of the product", "definition": "2 GaF₂Cl → (GaF₂Cl)₂", "eV": {"r²SCAN+rVV10": -1.84, "HSE06-D3(BJ)": -1.64, "rev-vdW-DF2": -1.48, "RPBE": -1.11, "ωB97M-V": -1.74}, "agreement": "The 4 methods with dispersion agree on the sign, and span 0.36 eV, or 20% of r²SCAN+rVV10's value. RPBE, without dispersion, has the same sign as r²SCAN+rVV10."}, {"quantity": "energy to take up the last ligand from another reagent", "definition": "[the starting surface] + SiCl₄ → [the surface with 1 Cl on its Ga atom and 1 F fewer] + SiFCl₃", "eV": {"r²SCAN+rVV10": -0.75, "HSE06-D3(BJ)": -0.75, "rev-vdW-DF2": -0.72, "RPBE": -0.58, "ωB97M-V": -0.78}, "agreement": "The 4 methods with dispersion agree on the sign, and span 0.06 eV, or 8% of r²SCAN+rVV10's value. RPBE, without dispersion, has the same sign as r²SCAN+rVV10."}, {"quantity": "energy of the whole removal from this site by that reagent", "definition": "[the starting surface] + SiCl₄ → [the surface without its Ga atom and 3 F] + GaF₂Cl + SiFCl₃", "eV": {"r²SCAN+rVV10": 3.71, "HSE06-D3(BJ)": 3.2, "rev-vdW-DF2": 2.74, "RPBE": 1.2, "ωB97M-V": 3.44}, "agreement": "The 4 methods with dispersion agree on the sign, and span 0.97 eV, or 26% of r²SCAN+rVV10's value. RPBE, without dispersion, has the same sign as r²SCAN+rVV10."}], "notes": ["The energies of leaving and removal are to the vacancy at the atom's own site. Adding the energy of healing gives them once its neighbours have moved."], "states": {"about": "All of these are r²SCAN+rVV10's, unless a key names another method. An atom's number is its place in the cell, and a bonded neighbour is any atom within about 1.3 times the sum of the covalent radii. A slab's gap and edges are those of the whole thin slab at its k-points, surface states and underside included, so they aren't the material's own. Where a molecule has no bound empty level, its LUMO is a state of its box. The dipole is the whole cell's, and is positive where its positive end is on top. Numbers differ from state to state. Positions are those of the reacting atom, its ligands and their bonded neighbours, or of the atoms around a vacancy, with the vacuum along +z.", "each": [{"state": "the starting surface", "formula": "Ga₄₈F₁₄₄", "bonded_neighbours_Å": {"Ga46": "F182 1.74, F141 1.92, F149 1.94, F171 1.94, F168 1.96, F128 1.96"}, "bonds_that_tie_it_to_the_surface_Å": {"Ga46": [1.92, 1.94, 1.94, 1.96, 1.96]}, "bader_charges_e": {"Ga46": 2.22}, "gap_eV": {"r²SCAN+rVV10": 4.49, "HSE06-D3(BJ)": 6.03}, "band_edges_from_the_vacuum_eV": {"r²SCAN+rVV10": {"highest_filled": -10.25, "lowest_empty": -5.76}, "HSE06-D3(BJ)": {"highest_filled": -11.43, "lowest_empty": -5.4}}, "dipole_e_Å": 0.0, "positions_Å": "Ga46 4.77 7.76 15.10; F128 5.06 7.21 13.24; F141 6.63 7.32 15.37; F149 4.32 5.91 15.44; F168 5.35 9.52 14.47; F171 2.97 8.10 14.45; F182 4.41 8.32 16.70"}, {"state": "the surface with 1 Cl on its Ga atom and 1 F fewer", "formula": "Ga₄₈ClF₁₄₃", "other_starts_relaxed_by_dft_lie_higher_by_eV": [0.16, 0.29, 0.4], "bonded_neighbours_Å": {"Ga46": "F141 1.93, F149 1.94, F171 1.95, F168 1.96, F128 1.99, Cl192 2.13"}, "bonds_that_tie_it_to_the_surface_Å": {"Ga46": [1.93, 1.94, 1.95, 1.96, 1.99]}, "ligands'_bonds_to_metal_atoms_Å": ["Cl: Cl192–Ga46 2.13"], "rise_from_its_starting_place_Å": 0.05, "bader_charges_e": {"Ga46": 2.1, "Cl192": -0.56}, "gap_eV": {"r²SCAN+rVV10": 3.33, "HSE06-D3(BJ)": 4.38}, "band_edges_from_the_vacuum_eV": {"r²SCAN+rVV10": {"highest_filled": -9.02, "lowest_empty": -5.69}, "HSE06-D3(BJ)": {"highest_filled": -9.71, "lowest_empty": -5.32}}, "dipole_e_Å": 0.09, "positions_Å": "Ga46 4.76 7.77 15.15; F128 5.05 7.23 13.25; F141 6.63 7.31 15.35; F149 4.32 5.90 15.42; F168 5.34 9.52 14.47; F171 2.97 8.11 14.45; Cl192 4.36 8.42 17.14"}, {"state": "HCl", "formula": "HCl", "bonded_neighbours_Å": {"H1": "Cl2 1.28"}, "bader_charges_e": {"H1": 0.29, "Cl2": -0.29}}, {"state": "HF", "formula": "HF", "bonded_neighbours_Å": {"H1": "F2 0.92"}, "bader_charges_e": {"H1": 0.72, "F2": -0.72}}, {"state": "the surface without its Ga atom and 3 F", "formula": "Ga₄₇F₁₄₁", "other_starts_relaxed_by_dft_lie_higher_by_eV": [0.04, 0.28, 0.29, 0.38], "bonded_neighbours_Å": {"F178": "Ga34 1.86, Ga44 2.02", "F165": "Ga42 1.74", "F140": "Ga31 1.74", "F127": "Ga25 1.88, Ga34 1.93", "Ga34": "F147 1.80, F148 1.85, F178 1.86, F127 1.93, F170 1.94", "Ga44": "F168 1.84, F95 1.85, F171 1.87, F169 1.95, F178 2.02, F179 2.05", "Ga35": "F177 1.73, F162 1.84, F142 1.87, F149 1.89, F143 1.94"}, "gap_eV": {"r²SCAN+rVV10": 4.25, "HSE06-D3(BJ)": 5.78}, "dipole_e_Å": 0.52, "positions_Å": "Ga34 4.30 5.63 14.39; Ga35 4.36 0.48 15.04; Ga44 1.24 7.34 14.86; F127 5.02 6.93 13.16; F140 6.70 7.30 15.70; F165 5.46 9.54 14.65; F178 3.23 7.01 15.01"}, {"state": "GaF₂Cl", "formula": "GaClF₂", "bonded_neighbours_Å": {"Ga1": "F2 1.72, F3 1.72, Cl4 2.08"}, "bader_charges_e": {"Ga1": 1.91, "F2": -0.7, "F3": -0.7, "Cl4": -0.52}, "homo_lumo_gap_eV": {"r²SCAN+rVV10": 6.06, "HSE06-D3(BJ)": 7.05}, "positions_Å": "Ga1 8.14 8.09 7.97; F2 8.77 8.44 6.41; F3 7.24 6.64 8.12; Cl4 8.46 9.36 9.60"}, {"state": "GaF₃", "formula": "GaF₃", "bonded_neighbours_Å": {"Ga1": "F4 1.72, F2 1.72, F3 1.72"}, "bader_charges_e": {"Ga1": 2.07, "F4": -0.69}}, {"state": "the surface without its Ga atom and 3 F, with its other metal atoms free to change sites", "formula": "Ga₄₇F₁₄₁", "other_starts_relaxed_by_dft_lie_higher_by_eV": [0.09, 0.1, 0.11, 0.23], "bonded_neighbours_Å": {"F168": "Ga31 1.72", "Ga31": "F168 1.72, F139 1.84, F138 1.90, F165 1.91, F127 2.01", "F165": "Ga42 1.85, Ga31 1.91", "F127": "Ga25 1.86, Ga31 2.01", "Ga34": "F140 1.72, F149 1.84, F147 1.87, F146 1.92, F171 1.93", "Ga36": "F177 1.76, F146 1.85, F89 1.87, F101 1.88, F104 1.91", "Ga44": "F95 1.85, F170 1.86, F169 1.89, F172 1.95, F97 1.98, F96 1.99", "Ga15": "F174 1.71, F179 1.89, F137 1.90, F99 1.91, F95 1.92"}, "gap_eV": {"r²SCAN+rVV10": 4.44, "HSE06-D3(BJ)": 5.98}, "dipole_e_Å": 0.3}, {"state": "(GaF₂Cl)₂", "formula": "Ga₂Cl₂F₄", "bonded_neighbours_Å": {"Ga1": "F2 1.72, F3 1.90, F7 1.90, Cl4 2.08", "Ga5": "F6 1.72, F7 1.90, F3 1.90, Cl8 2.08"}, "bader_charges_e": {"Ga1": 1.96, "Ga5": 1.96, "F7": -0.74, "Cl8": -0.53}}, {"state": "SiCl₄", "formula": "SiCl₄", "bonded_neighbours_Å": {"Si1": "Cl3 2.02, Cl2 2.02, Cl5 2.02, Cl4 2.02"}, "bader_charges_e": {"Si1": 3.03, "Cl5": -0.76}}, {"state": "SiFCl₃", "formula": "SiCl₃F", "bonded_neighbours_Å": {"Si1": "F2 1.57, Cl3 2.01, Cl4 2.01, Cl5 2.01"}, "bader_charges_e": {"Si1": 3.14, "F2": -0.86, "Cl5": -0.76}}]}, "run_times": ["r²SCAN+rVV10 relaxation in our DFT code, with the learned potential PET-MAD choosing the steps, 15 runs (188 to 192 atoms): 59 to 524 s each on 16 vCPUs (AMD EPYC, Intel Xeon).", "r²SCAN+rVV10 single point in our DFT code, with a search for lower electronic states, 15 runs (188 to 192 atoms): 106 to 351 s each on 16 vCPUs (AMD EPYC, Intel Xeon).", "search for low forms with the learned potential PET-MAD and D3(BJ), 6 runs (188 to 192 atoms): 2,604 to 7,523 s each on 16 vCPUs (AMD EPYC, Intel Xeon).", "rev-vdW-DF2 single point in our DFT code, with a search for lower electronic states, 4 runs (188 to 192 atoms): 71 to 158 s each on 16 vCPUs (AMD EPYC, Intel Xeon).", "RPBE single point in our DFT code, with a search for lower electronic states, 4 runs (188 to 192 atoms): 50 to 232 s each on 16 vCPUs (AMD EPYC, Intel Xeon).", "HSE06-D3(BJ) single point in our DFT code, with a search for lower electronic states, 2 runs (192 atoms): 20 to 21 s each on one H200.", "ωB97M-V single point in our DFT code, with a search for lower electronic states, 2 runs (192 atoms): 54 to 58 s each on one H200.", "search for a molecule's low forms with the learned potential OrbMol-v2, 7 runs (2 to 7 atoms): 9 to 18 s each on 8 vCPUs (AMD EPYC, Intel Xeon).", "r²SCAN+rVV10 relaxation of a molecule in our DFT code, with the learned potential OrbMol-v2 choosing the steps, 7 runs (2 to 8 atoms): 12 to 21 s each on 16 vCPUs (AMD EPYC).", "r²SCAN+rVV10 single point of a molecule in our DFT code, with a search for lower electronic states, 6 runs (2 to 5 atoms): 27 to 37 s each on 8 vCPUs (AMD EPYC).", "rev-vdW-DF2 single point of a molecule in our DFT code, with a search for lower electronic states, 6 runs (2 to 5 atoms): 18 to 26 s each on 8 vCPUs (AMD EPYC).", "RPBE single point of a molecule in our DFT code, with a search for lower electronic states, 6 runs (2 to 5 atoms): 9 to 12 s each on 8 vCPUs (AMD EPYC).", "HSE06-D3(BJ) single point of a molecule in our DFT code, with a search for lower electronic states, 6 runs (2 to 5 atoms): 17 to 28 s each on 8 vCPUs (AMD EPYC).", "ωB97M-V single point of a molecule in our DFT code, with a search for lower electronic states, 6 runs (2 to 5 atoms): 60 to 99 s each on 8 vCPUs (AMD EPYC).", "HSE06-D3(BJ) single point in our DFT code, with a search for lower electronic states, 2 runs (188 atoms): 686 to 738 s each on 16 vCPUs (AMD EPYC, Intel Xeon).", "a run of our DFT code that needed more memory, 2 runs (188 atoms): 745 to 1,726 s each on 16 vCPUs (Intel Xeon).", "ωB97M-V single point in our DFT code, with a search for lower electronic states, 2 runs (188 atoms): 56 s each on one H100.", "r²SCAN+rVV10 single point of a molecule in our DFT code, with a search for lower electronic states (8 atoms): 23 s on 16 vCPUs (AMD EPYC).", "rev-vdW-DF2 single point of a molecule in our DFT code, with a search for lower electronic states (8 atoms): 20 s on 16 vCPUs (AMD EPYC).", "RPBE single point of a molecule in our DFT code, with a search for lower electronic states (8 atoms): 10 s on 16 vCPUs (AMD EPYC).", "HSE06-D3(BJ) single point of a molecule in our DFT code, with a search for lower electronic states (8 atoms): 11 s on one H100.", "ωB97M-V single point of a molecule in our DFT code, with a search for lower electronic states (8 atoms): 19 s on one H200.", "r²SCAN+rVV10 single point of the bulk crystal in our DFT code, with a search for lower electronic states (8 atoms): 5 s on 16 vCPUs (AMD EPYC).", "rev-vdW-DF2 single point of the bulk crystal in our DFT code, with a search for lower electronic states (8 atoms): 5 s on 16 vCPUs (AMD EPYC).", "RPBE single point of the bulk crystal in our DFT code, with a search for lower electronic states (8 atoms): 4 s on 16 vCPUs (AMD EPYC).", "HSE06-D3(BJ) single point of the bulk crystal in our DFT code, with a search for lower electronic states (8 atoms): 56 s on 16 vCPUs (AMD EPYC).", "ωB97M-V single point of the bulk crystal in our DFT code, with a search for lower electronic states (8 atoms): 18 s on one H200."]}